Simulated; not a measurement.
{"material": "amorphous La₀.₉Zr₀.₁O₀.₉₄N₀.₄ on GaN", "family": "amorphous insulators on GaN and silicon carbide", "design": {"channel": "GaN", "host": "La", "guest": "Zr", "share": 0.1, "nitrogen": 0.3}, "what": "one cell of amorphous La₀.₉Zr₀.₁O₀.₉₄N₀.₄", "formula": "La36Zr4N16O38", "method": "Quenched from the melt with the learned potential PET-MAD, which also gave the vibrations, and relaxed with its cell in r²SCAN (our DFT code). The gap with vibrations is from one snapshot, so its difference from the gap at rest is noisy. A gap is at Γ. It passes over one filled level for every 20 anions, and up to as many empty ones that are spread over fewer than ten atoms. The optical permittivity is from r²SCAN in VASP.", "check_against_measurements": {"summary": "Barriers for holes were compared with 18 photoemission values from three groups, mostly of simple oxides on GaN. A change of insulator within one group's values was 0.63 eV off, against 1.03 eV for predicting no change, but among the metal oxides alone it was hardly better than predicting no change. Barriers for electrons failed the same check (1.6 eV off, no better than no change), and oxynitrides, the interface's own dipole and the other properties are unchecked.", "properties": {"barrier for holes": {"bar": "missed, with an error in a change of 0.63 eV, where 0.5 was allowed and predicting no change gives 1.03", "least_change_taken_as_resolved": "0.65 eV"}}, "failed": {"barrier for electrons": "an error in a change of 1.63 eV, against a bar of 0.50 and 1.60 for predicting no change"}}, "known_limit": "Against 12 measured cases on GaN and SiC, ten of this method's conduction edges were within about 0.8 eV, as often high as low. MgO's was about 3 eV too low, and that of an oxide of Al and Ti 1.5 eV too high. So a change in the barrier for electrons between insulators was no better than predicting none.", "caveats": ["By our own rule, a cell is partly crystallised if its cations' strongest Bragg peak is over half a perfect crystal's. Glassy ones have 0.15 to 0.4 of it, and some lie between.", "The hybrid's gaps of these glasses can miss those of real films by about 2 eV either way. Silica's is 9.9 eV against a measured 8.9 (Afanas'ev and Stesmans, 2000), and MgO's barriers on GaN are 2.3 eV for holes and 0.1 for electrons, against a measured 1.2 and 2.8 (Supardan and colleagues, 2019)."], "quench_ps": 14.4, "partly_crystallised": true, "density_g_cm3": 6.069, "optical_permittivity_zz": 5.181, "gap_ev": {"r2scan": 2.28, "hse06": 2.996, "dielectric_dependent_pbe0": 3.311, "dielectric_dependent_pbe0_with_vibrations": 3.091}, "cations": {"La": {"anions_around": 5.639, "median_bond_angstrom": 2.47}, "Zr": {"anions_around": 5.75, "median_bond_angstrom": 2.204}}, "largest_force_left_ev_angstrom": 0.032, "structure_from_learned_potential": {"lattice_angstrom": [[11.95, 0.0, 0.0], [0.0, 11.95, 0.0], [0.0, 0.0, 11.95]], "sites_fractional": [["O", 0.0442, 0.5595, 0.6866], ["Zr", 0.3249, 0.1737, 0.2267], ["La", 0.6122, 0.138, 0.3193], ["La", 0.9963, 0.4513, 0.0345], ["O", 0.3236, 0.8754, 0.8013], ["La", 0.4953, 0.3797, 0.4119], ["La", 0.5253, 0.4716, 0.7669], ["La", 0.8251, 0.1485, 0.0327], ["O", 0.5609, 0.5604, 0.4526], ["Zr", 0.4442, 0.9917, 0.7543], ["O", 0.9387, 0.5532, 0.4322], ["N", 0.416, 0.3652, 0.9115], ["La", 0.7928, 0.3683, 0.8292], ["La", 0.3582, 0.2367, 0.6362], ["La", 0.7405, 0.6493, 0.0392], ["O", 0.9596, 0.2818, 0.9338], ["O", 0.1422, 0.8522, 0.0717], ["O", 0.8329, 0.0721, 0.8416], ["N", 0.9647, 0.804, 0.3632], ["La", 0.1087, 0.6836, 0.4505], ["La", 0.0863, 0.9147, 0.25], ["O", 0.0634, 0.7603, 0.8217], ["O", 0.5697, 0.5934, 0.9289], ["La", 0.2091, 0.432, 0.299], ["O", 0.364, 0.5548, 0.2387], ["O", 0.084, 0.5935, 0.2351], ["O", 0.7345, 0.5154, 0.6978], ["La", 0.4487, 0.7412, 0.8991], ["O", 0.6107, 0.5464, 0.1617], ["O", 0.8659, 0.2691, 0.6402], ["La", 0.0453, 0.1912, 0.2137], ["N", 0.7868, 0.8053, 0.6463], ["O", 0.4284, 0.4218, 0.6024], ["O", 0.749, 0.6793, 0.3464], ["O", 0.3226, 0.6211, 0.9838], ["La", 0.7499, 0.537, 0.4989], ["La", 0.2433, 0.2852, 0.9474], ["N", 0.3624, 0.1256, 0.0602], ["N", 0.1992, 0.2966, 0.1458], ["O", 0.3275, 0.291, 0.3616], ["O", 0.7126, 0.3554, 0.4129], ["La", 0.4523, 0.486, 0.0672], ["La", 0.5543, 0.6797, 0.2936], ["N", 0.5888, 0.9951, 0.6619], ["N", 0.7033, 0.3083, 0.0007], ["La", 0.7165, 0.382, 0.1898], ["La", 0.2465, 0.6967, 0.1467], ["La", 0.5181, 0.9569, 0.1023], ["N", 0.0307, 0.0436, 0.5763], ["O", 0.5292, 0.2069, 0.5016], ["La", 0.3437, 0.9308, 0.416], ["La", 0.6696, 0.1727, 0.6218], ["La", 0.6374, 0.867, 0.5212], ["O", 0.2251, 0.7599, 0.5806], ["La", 0.1909, 0.6099, 0.809], ["O", 0.8902, 0.7547, 0.1364], ["La", 0.8659, 0.2245, 0.4342], ["La", 0.2644, 0.9772, 0.9734], ["O", 0.6106, 0.282, 0.765], ["N", 0.2874, 0.0426, 0.573], ["La", 0.9802, 0.8747, 0.9687], ["O", 0.3934, 0.6268, 0.7409], ["La", 0.8984, 0.913, 0.5163], ["La", 0.8842, 0.6608, 0.7557], ["Zr", 0.1477, 0.1385, 0.496], ["La", 0.7182, 0.9203, 0.8077], ["La", 0.3825, 0.6305, 0.5482], ["La", 0.5309, 0.2113, 0.9433], ["N", 0.7557, 0.0331, 0.4296], ["N", 0.9443, 0.0081, 0.1316], ["N", 0.5316, 0.949, 0.8952], ["O", 0.2129, 0.5187, 0.4788], ["La", 0.1669, 0.912, 0.686], ["O", 0.4486, 0.046, 0.2833], ["N", 0.0516, 0.2682, 0.4045], ["La", 0.0628, 0.4104, 0.567], ["N", 0.1972, 0.0782, 0.3052], ["N", 0.4756, 0.7884, 0.4537], ["O", 0.638, 0.8038, 0.1506], ["O", 0.8697, 0.5327, 0.9171], ["La", 0.9981, 0.1565, 0.7526], ["O", 0.3806, 0.1368, 0.8067], ["O", 0.8136, 0.779, 0.9041], ["O", 0.1471, 0.462, 0.923], ["O", 0.8531, 0.242, 0.2274], ["Zr", 0.9117, 0.6467, 0.2775], ["O", 0.1054, 0.0173, 0.8586], ["O", 0.8554, 0.5258, 0.1632], ["La", 0.7974, 0.9048, 0.2267], ["O", 0.3762, 0.8314, 0.069], ["O", 0.2264, 0.7924, 0.3252], ["N", 0.1583, 0.2534, 0.6357], ["O", 0.5332, 0.2957, 0.2263], ["O", 0.6825, 0.0552, 0.1485]]}, "structure_after_r2scan": {"lattice_angstrom": [[12.191, -0.107, 0.101], [-0.107, 12.106, 0.319], [0.101, 0.319, 11.501]], "sites_fractional": [["O", 0.039, 0.5839, 0.6701], ["Zr", 0.3351, 0.1844, 0.2114], ["La", 0.6139, 0.1422, 0.3142], ["La", 0.0031, 0.469, 0.0354], ["O", 0.3165, 0.8698, 0.8141], ["La", 0.4848, 0.3896, 0.3976], ["La", 0.5243, 0.482, 0.758], ["La", 0.8275, 0.1433, 0.0385], ["O", 0.5624, 0.559, 0.4568], ["Zr", 0.4397, 0.9857, 0.7347], ["O", 0.9365, 0.5413, 0.4308], ["N", 0.4145, 0.3663, 0.9021], ["La", 0.792, 0.3734, 0.8171], ["La", 0.351, 0.2476, 0.6252], ["La", 0.7357, 0.6431, 0.0373], ["O", 0.9946, 0.2752, 0.0021], ["O", 0.1423, 0.8456, 0.0853], ["O", 0.8452, 0.0581, 0.8521], ["N", 0.9589, 0.7969, 0.3633], ["La", 0.0911, 0.6835, 0.4825], ["La", 0.0904, 0.9193, 0.2619], ["O", 0.0587, 0.76, 0.8289], ["O", 0.5637, 0.5905, 0.9312], ["La", 0.1961, 0.4263, 0.3154], ["O", 0.3674, 0.5409, 0.2687], ["O", 0.0763, 0.5814, 0.2147], ["O", 0.7396, 0.5283, 0.693], ["La", 0.4472, 0.7398, 0.9056], ["O", 0.5985, 0.5246, 0.172], ["O", 0.891, 0.2915, 0.6472], ["La", 0.05, 0.1982, 0.1921], ["N", 0.7991, 0.8255, 0.6461], ["O", 0.4187, 0.4305, 0.5936], ["O", 0.7513, 0.673, 0.3342], ["O", 0.3148, 0.618, 0.9961], ["La", 0.7462, 0.5267, 0.4894], ["La", 0.2324, 0.2986, 0.942], ["N", 0.3485, 0.1315, 0.0462], ["N", 0.2227, 0.3133, 0.1464], ["O", 0.3012, 0.2797, 0.4153], ["O", 0.703, 0.3495, 0.3998], ["La", 0.4384, 0.4746, 0.0725], ["La", 0.5533, 0.6756, 0.2863], ["N", 0.5818, 0.966, 0.6495], ["N", 0.7053, 0.2933, 0.0006], ["La", 0.721, 0.3786, 0.1812], ["La", 0.2482, 0.6943, 0.1688], ["La", 0.5233, 0.9494, 0.1036], ["N", 0.0409, 0.0482, 0.5631], ["O", 0.522, 0.2125, 0.491], ["La", 0.35, 0.9345, 0.4182], ["La", 0.6397, 0.1621, 0.6235], ["La", 0.6444, 0.8592, 0.5133], ["O", 0.2223, 0.7469, 0.6074], ["La", 0.1945, 0.6309, 0.7998], ["O", 0.889, 0.7468, 0.1268], ["La", 0.865, 0.2369, 0.4349], ["La", 0.2665, 0.9657, 0.9819], ["O", 0.6279, 0.3077, 0.7546], ["N", 0.3158, 0.0257, 0.5999], ["La", 0.9804, 0.8719, 0.9707], ["O", 0.4017, 0.6356, 0.7335], ["La", 0.8971, 0.9327, 0.5087], ["La", 0.882, 0.6697, 0.7526], ["Zr", 0.1556, 0.1624, 0.4707], ["La", 0.7149, 0.9207, 0.8106], ["La", 0.3736, 0.6314, 0.5347], ["La", 0.5281, 0.2171, 0.9335], ["N", 0.7456, 0.0593, 0.4539], ["N", 0.9449, 0.9981, 0.1407], ["N", 0.5256, 0.9426, 0.8988], ["O", 0.1982, 0.527, 0.4854], ["La", 0.171, 0.9151, 0.6863], ["O", 0.4511, 0.0514, 0.279], ["N", 0.055, 0.2757, 0.3919], ["La", 0.055, 0.4117, 0.5917], ["N", 0.1985, 0.0895, 0.3043], ["N", 0.4807, 0.7932, 0.4343], ["O", 0.6405, 0.7954, 0.1341], ["O", 0.8641, 0.5309, 0.9158], ["La", 0.0081, 0.1431, 0.7416], ["O", 0.4674, 0.1465, 0.7528], ["O", 0.8083, 0.7789, 0.9022], ["O", 0.1364, 0.4647, 0.8923], ["O", 0.853, 0.2366, 0.2322], ["Zr", 0.9191, 0.6406, 0.2746], ["O", 0.1133, 0.0112, 0.8609], ["O", 0.8512, 0.5202, 0.1667], ["La", 0.799, 0.8843, 0.2244], ["O", 0.3809, 0.8211, 0.0931], ["O", 0.22, 0.7923, 0.3465], ["N", 0.154, 0.2514, 0.6447], ["O", 0.4882, 0.287, 0.2166], ["O", 0.6866, 0.0413, 0.1575]]}, "run_times": ["r²SCAN and HSE06 on the channel's crystal in our DFT code (4 atoms): 11 s on 16 vCPUs (Intel Xeon).", "melt, quench and vibrations of the glass with PET-MAD, 6 runs (94 atoms): 855 to 1,667 s each on 4 vCPUs (AMD EPYC, Intel Xeon).", "r²SCAN relaxation of the glass in our DFT code, 6 runs (94 atoms): 215 to 1,135 s each on 16 vCPUs (AMD EPYC, Intel Xeon).", "levels of the glass in our DFT code, once with HSE06 and twice with dielectric-dependent PBE0, 6 runs (94 atoms): 375 to 855 s each on 16 vCPUs (AMD EPYC, Intel Xeon).", "melt and quench of the insulator on the channel with PET-MAD, 10 runs (272 atoms): 730 to 1,645 s each on 16 vCPUs (AMD EPYC, Intel Xeon).", "r²SCAN relaxation of the stack in our DFT code, 10 runs (362 atoms): 528 to 1,368 s each on 16 vCPUs (AMD EPYC)."]}